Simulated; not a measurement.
{"series": "Defects between the atoms in Al2O3, at a charge of 0, as scatterers of heat", "what_changes": "the guest", "about": "These values are gathered from the members' own records, and the series may have further members that aren't given here. A pair of members is compared in the methods that have both. The methods disagree on it if two put it in opposite orders, each by more than any stated margin, and it's otherwise too close to tell if one is within that margin. Signs are counted likewise. A percentage is null where the mean size is within the margin. Agreement between methods doesn't show that they're right.", "quantities": [{"quantity": "the thermal resistivity that 1e20 defects per cm³ add at 300 K, in m K/kW", "methods_and_checks": ["Each value is from VASP's force constants in that method, our T-matrix for one defect, and phono3py's Boltzmann equation, with our own sum over the three lowest branches. HSE06 and PBEsol take part of their force constants from r²SCAN, so the three aren't independent. Scattering by free carriers is left out, and for dopants that give them the measured added resistivity is typically four times r²SCAN's. For other impurities r²SCAN's is typically off by a factor of 1.6, either way. Both missed our pass mark of 1.5. Defects nearly always lower the conductivity, so the tally of signs says little here."], "members": [{"member": "Fe", "r²SCAN": 13.3, "HSE06": 12.7, "PBEsol": 14.0}, {"member": "Ni", "r²SCAN": 13.3, "HSE06": 13.2, "PBEsol": 13.1}], "agreement": {"all methods": {"on_each_member's_sign": {"agree": 2, "disagree": 0}, "on_each_pair's_order": {"agree": 0, "disagree": 1}}, "HSE06 against r²SCAN": {"on_each_member's_sign": {"agree": 2, "disagree": 0}, "on_each_pair's_order": {"agree": 0, "disagree": 0, "too_close_to_tell": 1}, "mean_difference": -0.35, "mean_absolute_difference_as_percent_of_the_mean_size": 2.6, "mean_absolute_difference_in_changes_between_members_as_percent_of_their_mean_size": null}, "PBEsol against r²SCAN": {"on_each_member's_sign": {"agree": 2, "disagree": 0}, "on_each_pair's_order": {"agree": 0, "disagree": 0, "too_close_to_tell": 1}, "mean_difference": 0.25, "mean_absolute_difference_as_percent_of_the_mean_size": 3.4, "mean_absolute_difference_in_changes_between_members_as_percent_of_their_mean_size": null}}}, {"quantity": "the fall in the conductivity, as a mean over directions, at 300 K with 1e20 defects per cm³, in per cent", "methods_and_checks": ["Each value is from VASP's force constants in that method, our T-matrix for one defect, and phono3py's Boltzmann equation, with our own sum over the three lowest branches. HSE06 and PBEsol take part of their force constants from r²SCAN, so the three aren't independent. Scattering by free carriers is left out, and for dopants that give them the measured added resistivity is typically four times r²SCAN's. For other impurities r²SCAN's is typically off by a factor of 1.6, either way. Both missed our pass mark of 1.5. Defects nearly always lower the conductivity, so the tally of signs says little here."], "members": [{"member": "Fe", "r²SCAN": 34.0, "HSE06": 31.8, "PBEsol": 33.5}, {"member": "Ni", "r²SCAN": 34.1, "HSE06": 32.5, "PBEsol": 31.9}], "agreement": {"margin": 1.0, "all methods": {"on_each_member's_sign": {"agree": 2, "disagree": 0}, "on_each_pair's_order": {"agree": 0, "disagree": 0, "too_close_to_tell": 1}}, "HSE06 against r²SCAN": {"on_each_member's_sign": {"agree": 2, "disagree": 0}, "on_each_pair's_order": {"agree": 0, "disagree": 0, "too_close_to_tell": 1}, "mean_difference": -1.9, "mean_absolute_difference_as_percent_of_the_mean_size": 5.6, "mean_absolute_difference_in_changes_between_members_as_percent_of_their_mean_size": null}, "PBEsol against r²SCAN": {"on_each_member's_sign": {"agree": 2, "disagree": 0}, "on_each_pair's_order": {"agree": 0, "disagree": 0, "too_close_to_tell": 1}, "mean_difference": -1.35, "mean_absolute_difference_as_percent_of_the_mean_size": 4.0, "mean_absolute_difference_in_changes_between_members_as_percent_of_their_mean_size": null}}}]}